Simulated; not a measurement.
{"formula": "Ca3VN3", "space_group": "Cmcm", "property": "point defect", "of": {"defect": "Ca vacancy", "site": ["Ca", "4c", 0, 0.1083, 0.25]}, "method": {"name": "r²SCAN supercell at one k-point, searched from several starting structures in PBEsol, corrected for its size, and set against HSE06's band edges", "program": "VASP 6.6.1, with our DFT code for the band edges and the permittivity, and pydefect 0.10.1 for the correction", "known_error": "This sort of defect wasn't checked systematically, but donors' levels deeper than 0.1 eV were 0.4 eV from measured ones on average, and anion vacancies' 0.6 eV; formation energies were 0.5 eV off for Schottky and Frenkel pairs, nearly all in halides, and a like calculation of neutral oxygen vacancies was 0.8 eV off."}, "notes": ["Two or more of the vacancy's holes can bond the anions around it in many ways, and the search began from few of those. In our tests on cations' vacancies a wider one lowered some states by over 1 eV, and changed the stable charges of 25 of 38, mostly by adding a positive one low in the gap. So at the charges that hold that many holes the energy may be too high, and a stable charge or a level may be missing or wrong.", "N₂ is taken as no richer than at 1000 K and 1 bar, and all else is at 0 K."], "caution": "Some of these results are doubtful; see the notes after them.", "values": {"host_band_gap_eV": 1.88, "stable_charges": [0, -1, -2], "further_charges_may_be_stable": true, "transition_levels": [{"charges": "0/-1", "above_valence_band_eV": null, "below_conduction_band_eV": null}, {"charges": "-1/-2", "above_valence_band_eV": 0.94, "below_conduction_band_eV": 0.95}], "formation_energy_with_fermi_level_at_valence_band_top_eV": {"0": null, "-1": 3.55, "-2": 4.49}, "formation_energy_with_fermi_level_in_mid_gap_eV": 2.6, "growth_for_these_energies": {"favours_the_defect": "most", "chemical_potentials_from_elements_at_0_K_eV": {"Ca": -0.37}, "in_equilibrium_with": ["solid Ca₂VN₃ from the Materials Project"]}, "opposite_growth": {"chemical_potentials_from_elements_at_0_K_eV": {"Ca": 0.0}, "in_equilibrium_with": ["elemental Ca"], "adds_to_formation_energy_eV": 0.37}, "unpaired_electrons": {"-1": 1, "-2": 0}, "capture_of_a_carrier": {"charge_before": -1, "captures": "electron", "zero_phonon_line_eV": 0.95, "relaxation_energy_eV": 0.22, "mean_phonon_energy_meV": 59, "huang_rhys_factor": 3.7, "classical_barrier_to_nonradiative_capture_eV": 0.61, "emission_peak_if_radiative_eV": 0.73, "emission_width_at_300_K_eV": 0.29}}, "structure": {"cell": {"a": 8.49, "b": 10.329, "c": 5.053}, "sites": [["Ca", "4c", 0, 0.1083, 0.25], ["Ca", "8g", 0.2138, 0.3848, 0.25], ["V", "4c", 0, 0.6973, 0.25], ["N", "4c", 0, 0.8728, 0.25], ["N", "8g", 0.1928, 0.6241, 0.25]], "relaxed_in": "r²SCAN", "starting_structure": "a measured one from the Crystallography Open Database"}, "ground_state": {"method": "r²SCAN", "program": "our DFT code", "energy_above_hull_meV_per_atom": 0, "magnetic_order": "none"}, "notes_on_the_results": {"notes": ["Charges from +2 to −2 were calculated, in a supercell of 56 atoms whose images lie 9.9 Å apart. There, at one mean-value k-point, away from Γ, VASP relaxed 15 defect structures with PBEsol, and then, with r²SCAN, the best at each charge that the defect held. A relaxation stops, often at its first step in the second functional, once it is predicted to gain under 4 meV more in the first or 8 meV in the second, and that gain is counted. One that runs out of steps may have up to 50 meV left. The size correction (after Kumagai and Oba) uses a static permittivity of 14 to 20 by axis. Of two sites it is on the one that is lowest at a charge of 0, by 0.91 eV in PBEsol. Its other charges were started only there, and on another site its levels may differ.", "Aligned by the mean electrostatic potential, HSE06's valence-band top lies 0.51 eV below r²SCAN's, and its conduction-band bottom 0.31 eV above r²SCAN's, whose gap is 1.06 eV with the supercell's settings. Unless it is said below, a deep level stays put while those edges move, so its depth changes by that edge's shift.", "The level (0/−1) isn't given: a further hole may well be held like the one before it, but this method can't show how deeply. It isn't known whether the defect can turn positive.", "At a charge of −1, with one unpaired electron and 78% of the atoms' spin on two V, its 5 nearest N (at first 2.43 to 2.61 Å away) move about 0.2 Å outwards. At a charge of −2, its 5 nearest N (at first 2.43 to 2.61 Å away) move about 0.15 Å outwards.", "At a charge of −1 the defect can capture an electron from the conduction-band bottom, which frees 0.95 eV. The atoms then move, by 0.9 amu^½ Å in mass-weighted distance, and give 0.22 eV to phonons, so the emission peaks at 0.73 eV. Of that relaxation, 0.10 eV is the correction for the cell's size, mostly for the ions' polarisation beyond it. The motion and its forces are only those within the cell. By the forces that set off that motion, the phonons' mean energy is 59 meV, and so the Huang–Rhys factor is 3.7. That makes the band 0.27 eV wide at half its height in the cold, and 0.29 eV at 300 K. The two states' parabolas cross 0.61 eV up, which is the classical barrier to capture without light. Any error in HSE06's gap passes into these energies. Stiff modes rule the phonons' mean energy, so the Huang–Rhys factor is a lower bound. In our tests in GaN, this method's emission peaks were 0.15 to 0.9 eV too low.", "These further numbers aren't settled. By r²SCAN's own states, at 0, −1 and −2, (0/−1) lies 0.01 eV inside the valence band.", "These numbers aren't settled, and are only for information. With the Fermi level at the valence-band top, the formation energy came out at 3.48 eV or less at a charge of 0. A bound isn't a run's energy, but that of the next charge with a weakly bound carrier added.", "The remaining notes are on the crystal's structure and ground state.", "At its size, the gap in r²SCAN is typically 20 to 40% too narrow, by our tests, and can be under half the real one."]}, "run_times": {"this_property": ["Our DFT code, r²SCAN single point (14 atoms, 48 k-points): 7 s on 4 vCPUs (AMD EPYC).", "Our DFT code, HSE06 single point with band energies (14 atoms, 64 k-points, bands at 2 k-points): 77 s on 16 vCPUs (AMD EPYC).", "Our DFT code, r²SCAN single point with band energies (14 atoms, 90 k-points, bands at 4 k-points): 14 s on 4 vCPUs (AMD EPYC).", "Our DFT code, r²SCAN DFPT Γ-point phonons, permittivity and Born charges with their ground state (14 atoms, 90 k-points, 432-point k-mesh for the density and further k-points of its own for the field's response): 1.8 min on 16 vCPUs (AMD EPYC).", "pydefect, finite-size charge corrections, 15 runs: 2 to 4 s each on 4 vCPUs, summing to 35 s.", "Its runs, timed or not, include those on the perfect crystal, and any on an element, but not those behind its hull of competing phases."]}}